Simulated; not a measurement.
{"formula": "Ra2CaCu2HgO6", "space_group": "P4/mmm", "property": "relaxed structure and formation energy", "method": {"name": "r²SCAN", "program": "dft", "known_error": "On oxides and halides in our tests, it missed measured formation enthalpies by 0.07 eV per atom and volumes by 1% on average."}, "notes": ["A learned potential took the relaxation's first steps, and DFT finished it. No distortion of lower symmetry was looked for, except any that an order of spins or orbitals brings, so the crystal may be unstable against one.", "The values with spin–orbit coupling rest on a further run, with no atom moved and the spins started along c. All the others leave it out.", "The hull is built from a list of measured and predicted phases of these elements, in the same method. Most of those were relaxed by a learned potential and then loosely by DFT, which in a few left the potential's cell as it was.", "In our tests the cohesive energies of 22 transition metals missed by 0.4 eV per atom on average, and a compound carries its elements' errors in proportion.", "A label such as O1 counts that element's sites, in the structure's order.", "Our list of phases has no other structure of this formula, so none was compared.", "Nearly all the compounds of Ra from which the hull is built are copies of like elements' compounds, so a missing competing phase is likelier than usual.", "r²SCAN binds monovalent Cu in oxides too weakly against divalent Cu and the metal, by about 0.1 eV for each Cu atom in our test against measurement. So it makes Cu₂O unstable against CuO and Cu, though the real one is stable.", "Radium has no stable isotope, so this crystal is radioactive.", "Its gap is called direct or indirect in the zone of the magnetic cell, which is twice as large as the crystal's primitive cell and folds its bands.", "r²SCAN can choose the wrong magnetic order, or give one to a crystal that really has none."], "caution": "Some of these results are doubtful; see the notes after them.", "structure": {"cell": {"a": 3.894, "c": 13.12}, "sites": [["Ra", "2g", 0, 0, 0.2714], ["Ca", "1a", 0, 0, 0], ["Cu", "2h", 0.5, 0.5, 0.1126], ["Hg", "1d", 0.5, 0.5, 0.5], ["O", "2h", 0.5, 0.5, 0.3497], ["O", "4i", 0, 0.5, 0.1179]], "relaxed_in": "r²SCAN", "before_relaxation": {"source": "a guess, made by putting other elements into another crystal's structure, with its cell estimated from like compounds, by learned potentials and a fit to DFT's volumes", "space_group": "P4/mmm", "cell": {"a": 3.912, "c": 13.014}, "sites": [["Ra", "2g", 0, 0, 0.2736], ["Ca", "1a", 0, 0, 0], ["Cu", "2h", 0.5, 0.5, 0.1117], ["Hg", "1d", 0.5, 0.5, 0.5], ["O", "2h", 0.5, 0.5, 0.3464], ["O", "4i", 0, 0.5, 0.121]]}}, "values": {"formation_energy_eV_per_atom": -1.819, "energy_above_hull_meV_per_atom": 1, "cohesive_energy_eV_per_atom": 4.34, "band_gap_eV": 0.24, "gap_is_direct": false, "least_direct_gap_eV": 1.06, "density_g_per_cm3": 7.64, "volume_Å3_per_atom": 16.58, "magnetic_order": "antiferromagnetic", "kind_of_order_is_decided_in_this_method": true, "net_moment_μB_per_formula_unit": 0.0, "formation_energy_with_spin_orbit_eV_per_atom": -1.825, "band_gap_with_spin_orbit_eV": 0.24, "dimensions_of_bonding": 3, "is_polar": false, "nearest_neighbours_Å": {"Cu–O": 1.95, "Hg–O": 1.97, "Ca–O": 2.49, "Ra–O": 2.8}, "neighbours": {"Ra": "8 O (4 at 2.80 and 4 at 2.94 Å)", "Ca": "8 O at 2.49 Å [CaO₈ cube]", "Cu": "4 O at 1.95 Å [CuO₄ square]", "Hg": "2 O at 1.97 Å (180° apart)", "O1": "1 Hg at 1.97 Å and 4 Ra at 2.94 Å", "O2": "2 Cu at 1.95 Å (176° apart), 2 Ca at 2.49 Å and 2 Ra at 2.80 Å"}, "shortest_distances_of_other_pairs_Å": {"Cu–Cu": 2.96, "Ca–Cu": 3.13, "Ra–Cu": 3.45, "Ra–Ca": 3.56, "Ra–Ra": 3.89, "Ca–Ca": 3.89, "Hg–Hg": 3.89}, "lowest_mixture_of_other_formulas": [{"formula": "Ra2CuHgO4", "space_group": "P4/mmm", "share_of_atoms": 0.667, "formation_energy_eV_per_atom": -1.725, "structure_is_by_analogy": true}, {"formula": "Ca2CuO3", "space_group": "Immm", "share_of_atoms": 0.2, "formation_energy_eV_per_atom": -2.418, "structure_is_from": "the Materials Project"}, {"formula": "CaCu3O4", "space_group": "Pm-3n", "share_of_atoms": 0.133, "formation_energy_eV_per_atom": -1.402, "structure_is_from": "the Materials Project"}], "energy_above_that_mixture_meV_per_atom": 1}, "notes_on_the_results": {"notes": ["Through its 8 O, Ra shares faces with 4 Ra and 1 Ca, edges with 4 Cu, and corners with 4 Ra and 4 Ca. Through its 8 O, Ca shares faces with 2 Ra, edges with 4 Ca and 8 Cu, and corners with 8 Ra. Through its 4 O, Cu shares edges with 4 Ra and 4 Ca, and corners with 4 Cu (Cu–O–Cu 176°). That count leaves out Hg.", "The formation energy is relative to bcc Ra, fcc Ca, fcc Cu, solid Hg and O₂ molecules.", "The relaxed crystal is itself among the listed phases, one built by analogy with a form of Ba₂CaCu₂HgO₆.", "Without a U, the gap in r²SCAN of a compound with moments on an open d shell can be several times too narrow."]}, "run_times": {"relaxation_and_ground_state": ["The learned potential PET-MAD, first guess at the structure, which DFT may not use (12 atoms): 23 s on 4 vCPUs (AMD EPYC).", "r²SCAN single point, 13 runs: from 19 s (12 atoms, 128 k-points, light settings) to 2.6 min (24 atoms, 64 k-points, spin-polarised, light settings) on 4 vCPUs (Intel Xeon), summing to 18 min.", "r²SCAN single point, 10 runs (spin-polarised): from 37 s (24 atoms, 64 k-points, light settings) to 3.6 min (24 atoms, 100 k-points) on 16 vCPUs (Intel Xeon), summing to 14 min.", "r²SCAN relaxation, 5 runs (spin-polarised): from 1.7 min (12 atoms, 196 k-points, 6 steps) to 8.2 min (24 atoms, 100 k-points, 6 steps) on 16 vCPUs, summing to 20 min.", "r²SCAN single point with band energies, 7 runs (24 atoms, spin-polarised): from 20 s (100 k-points, bands at 6 k-points) to 81 s (100 k-points, bands at 4 k-points) on 16 vCPUs, summing to 6.7 min.", "r²SCAN+SOC single point with band energies (24 atoms, 32 k-points, bands at 13 k-points): 5.2 min on 16 vCPUs (Intel Xeon).", "Together these used 14 vCPU-hours."]}}